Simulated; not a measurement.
{"formula": "Ag2CdSnS4", "space_group": "Pc", "property": "point defect", "of": {"defect": "N on S's site", "site": ["S", "2a", 0.8579, 0.1781, 0.5]}, "method": {"name": "DD-RSH-CAM supercell at one k-point, with the atoms held where r²SCAN+rVV10 left them after a search in PBEsol, and corrected for its size", "program": "VASP 6.6.1, with our DFT code for the band gap and the permittivities, and pydefect 0.10.1 for the correction", "known_error": "Four deep acceptors' levels were 0.4 to 1.2 eV deeper than measured."}, "notes": ["Only the nearest neighbours are listed, so longer bonds may be left out.", "The remaining notes are on the crystal's structure and ground state.", "r²SCAN+rVV10 puts Cu's and Ag's filled d levels too high, so such a compound's gap is typically 0.6 to 1.1 eV too narrow, and can close."], "values": {"host_band_gap_eV": 2.07, "stable_charges": [0, -1], "transition_levels": [{"charges": "0/-1", "above_valence_band_eV": 1.13, "below_conduction_band_eV": 0.94}]}, "structure": {"cell": {"a": 6.73, "b": 7.037, "c": 10.608, "beta": 129.5}, "sites": [["Ag", "2a", 0, 0.1566, 0], ["Ag", "2a", 0.2629, 0.3293, 0.7515], ["Cd", "2a", 0.7474, 0.324, 0.2448], ["Sn", "2a", 0.4981, 0.1742, 0.4981], ["S", "2a", 0.1353, 0.3306, 0.2552], ["S", "2a", 0.3736, 0.1474, 0.9961], ["S", "2a", 0.6271, 0.3324, 0.7421], ["S", "2a", 0.8579, 0.1781, 0.5]], "relaxed_in": "r²SCAN+rVV10", "starting_structure": "a calculated one from the Open Quantum Materials Database"}, "ground_state": {"method": "r²SCAN+rVV10", "program": "our DFT code", "energy_above_hull_meV_per_atom": 6, "magnetic_order": "none"}, "notes_on_the_results": {"notes": ["Charges from +1 to −1 were calculated, in a supercell of 48 atoms whose images lie 9.7 Å apart. There, at one mean-value k-point, away from Γ, VASP relaxed ten defect structures with PBEsol, and then, with r²SCAN+rVV10, the best at each charge that the defect held. A relaxation stops, often at its first step in the second functional, once it is predicted to gain under 4 meV more in the first or 8 meV in the second, and that gain is counted. One that runs out of steps may have up to 50 meV left. The size correction (after Kumagai and Oba) uses a static permittivity of 9.1 to 9.5 by axis. Of three sites it is on the one that is lowest at a charge of −1, by 0.01 and 0.04 eV in PBEsol. Its other charges were started only there, and on another site its levels may differ. Of the four sites that S has, only three were calculated.", "VASP then ran DD-RSH-CAM on three of the defect's structures and on the perfect cell, with the atoms held. Those are the states that were stable in r²SCAN or might become so, and the hybrid hasn't tested any other charge. The valence-band top is the perfect cell's highest level, moved by r²SCAN's step from its k-point to the true top, and the gap of 2.1 eV is DD-RSH-CAM's by our DFT code. These values leave out spin–orbit coupling, which narrows the ground state's gap by 0.02 eV. DD-RSH-CAM's share of exact exchange falls from 100% at short range to 15% at long range, which is the inverse of the crystal's electronic permittivity, and is half way between at 0.4 Å.", "As the Fermi level rises through the gap, the defect's charge goes from 0 to −1. (0/−1) lies 1.13 eV above the valence-band top and 0.94 eV below the conduction-band bottom. No positive state was found to be stable in the gap.", "Counting from the valence-band top, the study from r²SCAN+rVV10's energies, in HSE06's gap of 1.6 eV, has (0/−1) at 0.86 eV. That puts (0/−1) 0.72 eV below HSE06's conduction-band bottom.", "At a charge of −1, it has 1 Sn at 1.98 Å, 1 Cd at 2.16 Å and 2 Ag at 2.22 Å, where S had 1 Sn at 2.41 Å, 1 Cd at 2.52 Å and 2 Ag at 2.54 Å. At a charge of 0, with one unpaired electron and 62% of the atoms' spin on one N, it has 1 Sn at 2.04 Å, 2 Ag at 2.20 Å and 1 Cd at 2.21 Å, where S had 1 Sn at 2.41 Å, 1 Cd at 2.52 Å and 2 Ag at 2.54 Å, and lies 0.3 Å off the site."]}, "run_times": {"this_property": ["Our DFT code, r²SCAN DFPT permittivity and Born charges with their ground state (16 atoms, 72 k-points, 294-point k-mesh for the density and further k-points of its own for the field's response): 6.6 min on 16 vCPUs (AMD EPYC).", "Our DFT code, RPA@r²SCAN dielectric matrix at one q-point with its ground state (16 atoms, 2 k-points, 1,617 empty bands, 150 eV screening cutoff): 60 s on 16 vCPUs (AMD EPYC).", "Our DFT code, DD-RSH-CAM single point (16 atoms, 54 k-points): 3.0 min on 32 vCPUs (AMD EPYC).", "Our DFT code, r²SCAN single point (16 atoms, 36 k-points): 19 s on 4 vCPUs (AMD EPYC).", "Our DFT code, r²SCAN single point (16 atoms, 96 k-points): 12 s on 16 vCPUs (AMD EPYC).", "Our DFT code, r²SCAN single point with band energies (16 atoms, 72 k-points, bands at 127 k-points): 30 s on 16 vCPUs (AMD EPYC).", "Our DFT code, r²SCAN single point with band energies, 2 runs (16 atoms): 30 s (54 k-points, bands at 4 k-points) and 36 s (72 k-points, bands at 5 k-points) on 4 vCPUs (AMD EPYC).", "Our DFT code, HSE06 single point (16 atoms, 54 k-points): 2.7 min on 32 vCPUs (AMD EPYC).", "Our DFT code, r²SCAN DFPT Γ-point phonons, permittivity and Born charges with their ground state (16 atoms, 72 k-points, 294-point k-mesh for the density and further k-points of its own for the field's response): 7.8 min on 16 vCPUs (AMD EPYC).", "pydefect, finite-size charge corrections, 16 runs: 2 to 3 s each on 4 vCPUs (AMD EPYC), summing to 33 s.", "Its runs, timed or not, include those on the perfect crystal, and the semilocal search for the defect's structures."]}}